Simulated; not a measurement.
{"fragment": "CH2CHCHC", "formula": "C4H4", "face": "CoSi₂(111)", "about": "Part of a network of reactions for the thermal atomic layer deposition of CoSi2 on itself. The slab was cut from the crystal at rev-vdW-DF2's lattice (a = 5.349 Å), and is 10.7 Å thick, with its lowest 50% of atoms held and Si outermost. In rev-vdW-DF2 it had the lowest surface energy of 18 endings of 9 low-index faces that aren't polar, each in its smallest cell, at chemical potentials midway between those of the film's equilibria with its two neighbouring solids. In rev-vdW-DF2's tests of this slab with Cl, CO and an adatom, a finer k-mesh than the energies' moved an energy of adsorption by up to 0.02 eV (1.6%), a wider cell (where the site was the same) by 0.01 eV (1.2%), and more held layers by 0.09 eV (7.5%), where the percentages are of those energies' mean size.", "method": "Plane-wave PAW DFT. rev-vdW-DF2 made the structures and vibrations, from starts that learned potentials proposed, and r²SCAN+rVV10, optB88-vdW and RPBE are single points on those structures. optB88-vdW is close kin to rev-vdW-DF2, so their agreement shows little, and RPBE has no dispersion, so it binds large fragments too weakly. A star marks what is adsorbed. Each fragment is alone in its cell on a clean face, where a film that grows is crowded and rough. Energies are electronic, with no zero-point energy unless they say so. The slab is Co36Si72, with its lowest 54 atoms held, in a cell of 1.12 nm² by 30 Å, with a dipole correction. Its k-mesh is 2×2 shifted for structures and 3×3 shifted for energies, which are extrapolated from a Gaussian smearing of 0.2 eV. Each energy had a search for lower electronic states. rev-vdW-DF2's also tested for a magnet, and the other methods have spin only where it found one. Free molecules and solids were relaxed in rev-vdW-DF2 too, in cells and meshes of their own, and each method has one cutoff for them and the slab. Atoms count as bonded within 1.22 times the sum of their covalent radii plus 0.1 Å, and hollows of different stacking aren't told apart. Wavenumbers are with the slab held still, so by the reduced mass the stretch of a bond to one of its atoms is too low, by up to about half where that atom is much the lighter.", "search": "The learned potential PET-MAD relaxed 112 starts, which were made by docking it at random sites. It then tried 64 changes to the lowest. Another learned potential relaxed 144 more starts. DFT relaxed 4 of the proposed structures.", "known_errors": ["Against 9 binding energies of H, O and small molecules on Ru, Rh and Ir, derived from measurements, the mean absolute error was 0.33 eV (29% of the mean size) in rev-vdW-DF2, 0.49 (43%) in r²SCAN+rVV10, 0.33 (29%) in optB88-vdW and 0.29 (25%) in RPBE. In rev-vdW-DF2, all of them were too strong. RPBE's error is mostly that of NH₃ and two alkanes, which it binds too weakly or not at all. In rev-vdW-DF2, 7 differences between them of over 0.2 eV (0.61 on average) were 25% off, and 100% had the right sign. So rev-vdW-DF2 missed our pass mark (0.2 eV and 25%, with differences under 50% off and 85% right in sign). Trends between faces are barely tested. No measured case had a halogen, a precursor or a large ligand, or was on Mo or a compound.", "A random 75 early fragments were searched again, about three times as hard and from another seed. In rev-vdW-DF2 that found a state over 0.1 eV lower (3% of a mean formation energy) in 6 of them, by at most 0.8 eV. The larger ones among them had had about 50 to 65 starts on PET-MAD, where later ones have 112."], "first_starts_that_became_something_else_on_PET-MAD": {"cyclo[CCH2CHCH]*": 1, "cyclo[CCH(CH2)CH]*": 1}, "formation_energy_eV": {"reaction": "4 CH4(g) → CH2CHCHC* + 6 H2(g)", "rev-vdW-DF2": 4.83, "r²SCAN+rVV10": 5.22, "optB88-vdW": 4.79, "RPBE": 5.96, "range": "1.17 eV, 22% of their mean size (0.43 eV without RPBE)", "signs": "agree"}, "in_rev-vdW-DF2": {"bonded": "C to 1 Co and 1 Si; C to 1 Si", "bonds_to_the_slab_Å": {"C1–Co(s)": [1.83], "C1–Si(s)": [1.85], "C6–Si(s)": [1.96]}, "own_bonds_Å": {"C1–C2": 1.41, "C2–H3": 1.09, "C2–C4": 1.38, "C4–H5": 1.09, "C4–C6": 1.47, "C6–H7": 1.1, "C6–H8": 1.1}, "bader_charge_e": -1.32, "bader_charges_e": {"C1": -0.93, "C2": 0.01, "H3": 0.04, "C4": -0.01, "H5": 0.04, "C6": -0.55, "H7": 0.05, "H8": 0.03}, "work_function_eV": {"clean": 5.15, "with_it": 4.5}, "d_band_centre_of_the_bonded_atoms_when_clean_eV": -1.26, "largest_move_of_a_slab_atom_Å": 0.22, "poses_and_their_eV_above_it_on_the_structures_mesh": [["C to 1 Co and 1 Si; C to 1 Si", 0.0], ["C to 1 Co and 1 Si", 0.25], ["C to 1 Co and 2 Si; C to 1 Si", 0.26], ["C to 1 Co and 1 Si; C to 1 Si; C to 1 Co", 0.51]], "structure_Å": "C1 0.00 0.00 1.14; C2 0.24 0.55 2.41; H3 0.99 0.09 3.06; C4 -0.28 1.77 2.79; H5 0.16 2.26 3.66; C6 -1.30 2.49 2.03; H7 -2.27 1.95 2.04; H8 -1.47 3.52 2.38; Co(s) -0.87 0.21 -0.46; Si(s) 1.13 -1.01 0.08; Si(s) -0.91 2.46 0.11"}, "run_times": ["a search for a fragment's poses with the learned potential PET-MAD (116 atoms): 794 s on 16 vCPUs (AMD EPYC).", "relaxations with a learned potential, and not DFT (116 atoms): 30 s on one shared H100.", "rev-vdW-DF2 relaxation of a slab, 5 runs (108 to 116 atoms): 32 to 245 s each on 16 vCPUs (AMD EPYC, Intel Xeon).", "rev-vdW-DF2 single point on a slab, with a search for lower electronic states, 3 runs (108 to 116 atoms): 27 to 1,060 s each on 16 vCPUs (AMD EPYC, Intel Xeon).", "r²SCAN+rVV10 single point on a slab, with a search for lower electronic states, 2 runs (108 to 116 atoms): 159 to 342 s each on 16 vCPUs (AMD EPYC, Intel Xeon).", "optB88-vdW single point on a slab, with a search for lower electronic states, 2 runs (108 to 116 atoms): 43 to 82 s each on 16 vCPUs (AMD EPYC, Intel Xeon).", "RPBE single point on a slab, with a search for lower electronic states, 2 runs (108 to 116 atoms): 38 to 52 s each on 16 vCPUs (AMD EPYC).", "rev-vdW-DF2 force constants of an adsorbate by finite differences in the DFT code, 2 runs (116 atoms): 447 to 1,607 s each on 16 vCPUs (AMD EPYC, Intel Xeon)."]}